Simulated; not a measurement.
{"formula": "K2PbMnBr6", "space_group": "R-3", "property": "magnetocrystalline anisotropy and orbital moments", "method": {"name": "r²SCAN with spin–orbit coupling, in the projected form, by second variation", "program": "dft", "known_error": "On insulators with first-row d³ or high-spin d⁵ ions in our tests, it missed the measured anisotropy by up to 0.35 meV per magnetic atom. On eight of those in the DFT code, second variation missed by up to 0.13 meV, which was half of that crystal's measured value, and gave the wrong sign for one with a tiny anisotropy. r²SCAN has no unique form for spins that can tilt. On 60 random magnets with small cells, in the DFT code but with older PAW data and coarser k-meshes, the spin–orbit part in its multicollinear form, which we trust less, differed from the projected form's by a median of 21%, and had the other sign for 6. In the projected form, second variation came within 10% of self-consistent runs for 56 of the 58 of those that had both."}, "notes": ["These values belong to the calculated collinear order, which may well not be the real one, and another order would have others.", "Spin–orbit coupling is added to the collinear state by second variation. In r²SCAN the spin moments within atomic spheres are Mn ±4.50 μB. This calculation leaves out the U, so its moments and gap differ from the ground state's. Without spin–orbit coupling, and on a rough k-mesh, the gap is about 3.2 eV.", "With so heavy an element, second variation can be a third off a self-consistent result.", "The anisotropy is for 0 K, and includes the dipolar energy. We haven't tested the orbital moments against measurements.", "The remaining notes are on the crystal's structure and ground state.", "In our tests on five chlorides and bromides, the gap in r²SCAN with a U was up to 1.5 eV too narrow.", "With spin–orbit coupling a gap in r²SCAN+U+rVV10 is usually too narrow, so it needn't be nearer the real one than the gap without.", "r²SCAN+U+rVV10 can choose the wrong magnetic order, or give one to a crystal that really has none."], "values": {"anisotropy_constant_MJ_per_m3": 0.0042, "anisotropy_energy_meV_per_magnetic_atom": 0.0086, "easy_axis": "[1 −0.61 −0.20]", "hard_axis": "[0.56 1 −0.35]", "direction_is_clear_of_the_known_error": false, "orbital_moments_μB": {"spins along [1 −0.61 −0.20]": {"Mn": 0.014}, "spins along [1 0.83 0.34]": {"Mn": 0.014}}}, "structure": {"cell": {"a": 7.867, "c": 18.488}, "sites": [["K", "6c", 0, 0, 0.2729], ["Pb", "3a", 0, 0, 0], ["Mn", "3b", 0, 0, 0.5], ["Br", "18f", 0.026, 0.4196, 0.2485]], "relaxed_in": "r²SCAN+U+rVV10 (U = 1.7 eV on Mn)", "starting_structure": "a calculated one from the Alexandria database"}, "ground_state": {"method": "r²SCAN+U+rVV10", "program": "dft", "energy_above_hull_meV_per_atom": 45, "magnetic_order": "antiferromagnetic"}, "notes_on_the_results": {"notes": ["In the calculated order, spins are opposed in 1/3 of the Mn–Mn pairs at 7.66 Å and in 2/3 at 7.87 Å. The real crystal's pattern can be another.", "The easiest direction comes out as [1 −0.61 −0.20]. Spins along [1 0.83 0.34] cost 0.0086 meV per magnetic atom more, and along [0.56 1 −0.35], the hardest, 0.0317. The barrier between the first two is K = 0.0042 MJ/m³, to within about 0.0009 from the k-points and their smearing. K is less than semilocal functionals usually miss by in an insulator, so which direction is easier isn't settled. The order has less symmetry than the crystal, and this is for the domain whose spins are reversed by the shortest step along [1 2 −1] and kept by that along [211].", "In meV per magnetic atom, the energy along [1 0.83 0.34] less that along [1 −0.61 −0.20] is made of +0.0075 from spin–orbit coupling in second variation and +0.0011 from the dipolar fields between the atoms (without a sample's shape). Half the change in each element's spin–orbit energy is K +0.0001, Pb −0.0024, Mn +0.0035, Br +0.0051. That splits what two elements cause together equally between them, and would add up to the first part if second order were exact.", "Orbital moments are means over a site's atoms, projected on orthogonalised (Löwdin) atomic orbitals, in second variation, and positive where parallel to the atom's spin.", "The dipolar part is summed over the spin density of the run without spin–orbit coupling. It leaves out each atom's field on itself, taking an atom to be all the points that lie nearest to it. With touching spheres as the atoms, it would be +0.0010 meV per magnetic atom, in place of +0.0011.", "In its projected form, r²SCAN sees the spin density only along the direction that is being tested, so a tilt of the spins away from that direction has no exchange field.", "The finest k-mesh has 144 points, with a smearing of 0.05 eV. The directions are compared by their free energies at that smearing. The PAW data and the cutoff, of 528 eV, are the defaults of the DFT code."]}, "run_times": {"this_property": ["r²SCAN single point (20 atoms, 18 k-points, spin-polarised): 11 s on 8 vCPUs (Intel Xeon).", "NumPy and SciPy, dipolar sum over the spin density: 10 s on 8 vCPUs (Intel Xeon).", "r²SCAN single point with force-theorem magnetic anisotropy, continued from the converged state, 2 runs (20 atoms, 18 k-points, spin-polarised): 49 s and 2.5 min (144-point k-mesh for the non-self-consistent bands) on 8 vCPUs (Intel Xeon).", "Together these used 29 vCPU-minutes."]}}